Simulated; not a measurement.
{"reaction": "SiF3(OtBu) → SiF2(OtBu) + F", "what": "Loss of F from (tert-butoxy)trifluorosilane as a radical, in the gas", "ligands": {"OtBu": "tert-butoxo"}, "about": "Each species is calculated as one uncharged molecule in vacuum, in its lowest form found, whatever its form in a real solid, liquid or vapour. Molecules are chosen to fill series, and some have never been made.", "series": ["Loss of X from Si(OtBu)X3 as a radical, in the gas", "Loss of F from SiF3Z as a radical, in the gas"], "method": {"program": "The DFT code, in Gaussian basis sets, with all electrons and scalar relativity (X2C).", "structures": "Shapes, conformers and spins were searched with the learned potential OrbMol-v2. The lowest few of each spin were then relaxed in PBE0-D3(BJ), which also gave the harmonic vibrations. That used x2c-TZVPPall on C and H, and the energies' basis on other atoms.", "energies": "Single points on those structures, each with a search for lower electronic states, in x2c-TZVPPall (quadruple zeta from K on) with added diffuse functions, and with no counterpoise correction. Open shells are unrestricted, and so is a singlet where that lowers it. Each species has the spin that is lowest in ωB97M-V, which is the main method. ωB97M(2) is a double hybrid.", "CCSD(T)": "On restricted Hartree–Fock orbitals, in x2c-TZVPPall, plus MP2's change on going to x2c-QZVPPall with added diffuse functions. Hf to Hg instead have cc-pwCVTZ-PP and cc-pwCVQZ-PP, with core potentials. The valence is correlated, with any shells just under it, and the rest is frozen. It isn't extrapolated to a complete basis.", "thermal_terms": "An ideal gas at 1 bar, of rigid rotors with PBE0-D3(BJ)'s unscaled harmonic vibrations. The entropy of modes under about 100 cm⁻¹ is damped by Grimme's formula. Only one conformer counts, so entropies and free energies of floppy molecules are rough. All the methods share these terms, and the spin–orbit shift.", "charges_and_bond_orders": "Intrinsic charges and spin populations come from the DFT code's own form of intrinsic atomic orbitals, and bond orders are Wiberg–Mayer indices in similar orbitals.", "spin_orbit_coupling": "Only degenerate radicals' first-order lowering is counted, from their PBE0 orbitals, or for a free atom from the DFT code's built-in PBE atom."}, "check_against_measurements": "On 36 measured main-group bond enthalpies (nearly all to H, halogens or alkyls, and none of them to Ga or In), ωB97M-V is off by a mean of 10 kJ/mol (3.1%), and passes the marks that were set beforehand. Its changes between like molecules are 18% off, and 40 of the 40 clear ones have the right sign. The other methods' mean errors are PBE0-D3(BJ) 4.7% on 39, r²SCAN-D4 5.4% on 39, ωB97M(2) 3.3%, CCSD(T) 3.3% on 38. Cases that the two ωB97M functionals were probably fitted to don't count for those.", "check_of_the_search": "Of 139 random reactions that were searched again, with 2.5 times the effort and other random starts, 0 of 263 species and 2 of 32 saddles came out over 4 kJ/mol lower. The largest fall in a barrier was 41 kJ/mol (13%). The reaction enthalpies moved by a mean of 0.1 kJ/mol (0.04%). That leaves out 1 whose repeat hadn't ended.", "products_less_reactants": {"enthalpy_at_298_K_kJ_per_mol": {"ωB97M-V": 686.8, "PBE0-D3(BJ)": 657.0, "r²SCAN-D4": 667.4, "ωB97M(2)": 680.0, "CCSD(T)": 689.5}, "agreement": "The 5 values agree on its sign. They span 32 kJ/mol, or 5% of ωB97M-V's.", "its_parts_kJ_per_mol": {"ωB97M-V electronic energy": 695.0, "spin–orbit shift": -1.7, "PBE0-D3(BJ) zero-point energy": -10.9, "heating to 298 K": 4.4}, "PBE0-D3(BJ)_entropy_at_298_K_J_per_mol_K": 149, "ωB97M-V_Gibbs_energy_at_1_bar_kJ_per_mol": {"298 K": 642, "500 K": 612, "700 K": 581}, "D3(BJ)_dispersion's_part_of_PBE0's_value_kJ_per_mol": 1.5}, "the_broken_bond_in_PBE0-D3(BJ)": {"ligand": "F", "distances_Å": {"Si–F": 1.577}, "bond_order": 0.67, "relaxed_force_constant_N_per_m": 572, "ligand's_intrinsic_charge_e": -0.55, "ligand's_Bader_charge_e": -0.85, "electronic_energy_to_part_the_unrelaxed_fragments_kJ_per_mol": 669, "their_relaxation_afterwards_kJ_per_mol": {"the rest": -4, "the ligand": 0}}, "ceilings_on_the_rate": {"method": "A rough ceiling, as no path was searched: the equilibrium constant, times the rate at which the two products would rejoin if every collision of hard spheres 5 Å across did so, and at most kT/h. A barrier to rejoining, a change of spin or the need to line up makes the real rate lower, perhaps by powers of ten. It's the forward rate alone, in the high-pressure limit, so a small molecule at a reactor's pressure can be far slower, and a surface far faster. The rates aren't checked against measurements, and an error of 10 kJ/mol changes one 8-fold at 300 °C. The methods share their entropies, whose error can be tenfold too, and isn't in the spread.", "200 °C": {"log10_of_the_rate_per_s": {"ωB97M-V": -58.0, "PBE0-D3(BJ)": -54.7, "r²SCAN-D4": -55.9, "ωB97M(2)": -57.3, "CCSD(T)": -58.3}, "spread_across_methods_in_powers_of_ten": 3.6, "in_ωB97M-V": {"set_by": "the products' parting", "ΔH_kJ_per_mol": 688, "log10_of_the_prefactor_of_exp(−ΔH/RT)_per_s": 17.9}}, "300 °C": {"log10_of_the_rate_per_s": {"ωB97M-V": -44.8, "PBE0-D3(BJ)": -42.1, "r²SCAN-D4": -43.0, "ωB97M(2)": -44.2, "CCSD(T)": -45.0}, "spread_across_methods_in_powers_of_ten": 3.0, "in_ωB97M-V": {"set_by": "the products' parting", "ΔH_kJ_per_mol": 688, "log10_of_the_prefactor_of_exp(−ΔH/RT)_per_s": 17.9}}, "400 °C": {"log10_of_the_rate_per_s": {"ωB97M-V": -35.5, "PBE0-D3(BJ)": -33.2, "r²SCAN-D4": -34.0, "ωB97M(2)": -35.0, "CCSD(T)": -35.7}, "spread_across_methods_in_powers_of_ten": 2.5, "in_ωB97M-V": {"set_by": "the products' parting", "ΔH_kJ_per_mol": 688, "log10_of_the_prefactor_of_exp(−ΔH/RT)_per_s": 17.9}}}, "species": [{"species": "SiF3(OtBu)", "name": "(tert-butoxy)trifluorosilane", "formula": "C4H9F3OSi", "spin": "singlet", "starts_relaxed": {"by the learned potential": 24, "by DFT, until clearly higher": 2}, "in_PBE0-D3(BJ)": {"bonds_to_the_centre": [{"ligand": "F", "count": 3, "distances_Å": {"Si–F": 1.577}, "bond_order": 0.67, "relaxed_force_constant_N_per_m": 572, "ligand's_intrinsic_charge_e": -0.55}, {"ligand": "OtBu", "count": 1, "distances_Å": {"Si–O": 1.59}, "bond_order": 0.86, "relaxed_force_constant_N_per_m": 575, "ligand's_intrinsic_charge_e": -0.4}], "angles_degrees": {"F–Si–F": [106, 107, 108], "F–Si–O": [108, 113]}, "centre's_charge_e": {"intrinsic": 2.05, "Bader": 3.33}, "dipole_moment_D": 3.11, "highest_filled_level_eV": -9.03, "orbital_gap_eV": 8.68, "zero_point_energy_kJ_per_mol": 358.1, "entropy_at_298_K_J_per_mol_K": 425, "strongest_harmonic_infrared_bands_[cm⁻¹,km/mol]": [[897, 57], [971, 181], [994, 196], [1140, 455], [1217, 107]], "atoms_Å": "Si 0.000 0.000 0.000; F 0.299 0.004 -1.548; F -1.378 -0.740 0.185; F -0.198 1.486 0.462; C 2.432 -2.214 2.084; C 1.933 -1.857 0.698; C 3.088 -1.561 -0.242; C 1.039 -2.953 0.142; O 1.173 -0.640 0.861; H 1.592 -2.396 2.756; H 3.047 -3.114 2.045; H 3.031 -1.399 2.491; H 2.722 -1.278 -1.230; H 3.722 -2.443 -0.351; H 3.695 -0.745 0.152; H 0.183 -3.123 0.796; H 0.675 -2.699 -0.856; H 1.599 -3.886 0.060"}}, {"species": "SiF2(OtBu)", "name": "(tert-butoxo)difluorosilicon", "formula": "C4H9F2OSi", "spin": "doublet", "⟨S²⟩_in_ωB97M-V": 0.751, "starts_relaxed": {"by the learned potential": 32, "by DFT, until clearly higher": 3}, "in_PBE0-D3(BJ)": {"bonds_to_the_centre": [{"ligand": "F", "count": 1, "distances_Å": {"Si–F": 1.598}, "bond_order": 0.69, "relaxed_force_constant_N_per_m": 498, "ligand's_intrinsic_charge_e": -0.56}, {"ligand": "F", "count": 1, "distances_Å": {"Si–F": 1.588}, "bond_order": 0.71, "relaxed_force_constant_N_per_m": 532, "ligand's_intrinsic_charge_e": -0.55}, {"ligand": "OtBu", "count": 1, "distances_Å": {"Si–O": 1.614}, "bond_order": 0.9, "relaxed_force_constant_N_per_m": 494, "ligand's_intrinsic_charge_e": -0.39}], "angles_degrees": {"F–Si–F": [107], "F–Si–O": [106, 111]}, "centre's_charge_e": {"intrinsic": 1.5, "Bader": 2.5}, "centre's_intrinsic_spin_population": 0.79, "dipole_moment_D": 3.08, "highest_filled_level_eV": -6.73, "orbital_gap_eV": 4.2, "zero_point_energy_kJ_per_mol": 347.2, "entropy_at_298_K_J_per_mol_K": 415, "strongest_harmonic_infrared_bands_[cm⁻¹,km/mol]": [[872, 74], [921, 157], [1085, 330], [1216, 112], [3143, 67]], "atoms_Å": "Si 0.000 0.000 0.000; F 0.409 0.292 -1.517; F -0.453 1.388 0.626; C -2.088 -2.047 -1.892; C -1.525 -2.266 -0.499; C -0.234 -3.066 -0.550; C -2.542 -2.943 0.401; O -1.284 -0.974 0.089; H -2.337 -3.004 -2.355; H -2.993 -1.441 -1.842; H -1.362 -1.536 -2.527; H 0.192 -3.176 0.449; H 0.503 -2.581 -1.196; H -0.423 -4.062 -0.954; H -2.137 -3.070 1.406; H -3.447 -2.338 0.468; H -2.807 -3.924 0.005"}}, {"species": "F", "name": "fluorine atom", "formula": "F", "smiles": "[F]", "spin": "doublet", "⟨S²⟩_in_ωB97M-V": 0.752}], "run_times": ["search over shapes, conformers and spins, with the learned potential OrbMol-v2, 2 runs (17 to 18 atoms): 48 to 61 s each on 4 vCPUs (AMD EPYC).", "PBE0-D3(BJ) relaxations and vibrations, in the DFT code, 2 runs (17 to 18 atoms): 124 to 203 s each on 8 vCPUs (AMD EPYC).", "single points in four functionals, with PBE0's charges and bond orders, in the DFT code, 2 runs (17 to 18 atoms): 71 to 85 s each on 8 vCPUs (AMD EPYC).", "PBE0-D3(BJ) relaxations and vibrations, in the DFT code (1 atoms): 4 s on 4 vCPUs (AMD EPYC).", "single points in four functionals, with PBE0's charges and bond orders, in the DFT code (1 atoms): 3 s on 4 vCPUs (AMD EPYC).", "CCSD(T) in a triple-zeta basis, and MP2 in a quadruple-zeta one, in the DFT code (18 atoms): 459 s on 16 vCPUs (AMD EPYC).", "CCSD(T) in a triple-zeta basis, and MP2 in a quadruple-zeta one, in the DFT code, in which at least one calculation stopped for want of memory (17 atoms): 90 s on 16 vCPUs (AMD EPYC).", "CCSD(T) in a triple-zeta basis, and MP2 in a quadruple-zeta one, in the DFT code (17 atoms): 694 s on 32 vCPUs (AMD EPYC).", "CCSD(T) in a triple-zeta basis, and MP2 in a quadruple-zeta one, in the DFT code (1 atoms): 4 s on 4 vCPUs (AMD EPYC).", "PBE0-D3(BJ) single points of the two unrelaxed fragments, in the DFT code (17 atoms): 11 s on 4 vCPUs (AMD EPYC)."]}